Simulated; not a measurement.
{"material": "amorphous Sb₃₂As₂₈S₄₀", "nominal_atomic_percent": {"As": 28.0, "S": 40.0, "Sb": 32.0}, "how_its_cells_were_made": "A learned potential (a NEP) cooled 6 melts of about 100 atoms (starting temperature 1200 K) at 0.7 K/ps, under 0.3 GPa, and another, PET-MAD, annealed them. VASP, in r²SCAN+rVV10 without spin, then relaxed each glass's atoms and volume at 0 K. The melts were cooled under a load, which was chosen to bring six trial glasses near their measured densities. So fast a quench leaves more disorder than a real glass has, and the composition may really crystallise or unmix.", "cell": "Number 5 of 6. One cell's values scatter about the glass's.", "atoms_in_the_cell": {"As": 28, "S": 40, "Sb": 32}, "structure": {"method": "A learned potential's quench, last relaxed in r²SCAN+rVV10 by our DFT code.", "cubic_cell_side_angstrom": 14.139, "positions_angstrom": {"As": [[2.66, 12.35, 10.91], [4.91, 4.32, 6.78], [0.08, 10.5, 9.02], [8.49, 1.12, 0.74], [5.1, 9.05, 11.54], [13.76, 4.97, 5.28], [9.38, 8.22, 0.41], [3.82, 2.72, 8.3], [11.48, 1.32, 9.92], [9.43, 1.79, 11.28], [9.51, 11.43, 2.04], [10.48, 1.5, 13.52], [13.88, 10.95, 12.6], [11.71, 13.55, 13.47], [13.44, 9.08, 11.06], [6.1, 9.33, 9.27], [4.5, 5.05, 10.69], [5.9, 1.61, 9.03], [1.51, 4.25, 6.79], [9.74, 6.46, 12.82], [6.14, 9.68, 1.15], [2.45, 10.26, 9.61], [7.3, 7.5, 1.43], [4.08, 9.51, 7.84], [7.26, 10.88, 3.0], [5.05, 6.09, 8.53], [2.72, 8.47, 11.27], [0.14, 12.45, 10.63]], "S": [[0.41, 12.2, 6.21], [3.05, 4.06, 0.7], [9.42, 13.34, 7.88], [1.98, 1.22, 5.02], [8.2, 4.6, 4.74], [10.63, 2.09, 5.7], [13.96, 2.31, 0.48], [13.46, 10.15, 3.0], [4.56, 13.07, 3.79], [8.79, 4.46, 13.34], [4.58, 11.23, 6.63], [0.94, 7.24, 8.65], [2.95, 7.45, 0.38], [2.18, 0.13, 1.09], [2.18, 9.39, 4.97], [7.91, 0.07, 4.4], [13.46, 7.2, 5.08], [5.89, 7.82, 5.09], [9.05, 4.42, 8.06], [8.71, 13.82, 11.1], [10.94, 3.74, 2.26], [8.13, 7.18, 11.37], [13.08, 0.26, 3.61], [11.21, 9.53, 11.21], [9.06, 11.9, 14.03], [5.26, 2.52, 4.37], [13.01, 2.32, 11.24], [8.05, 10.56, 6.38], [11.36, 7.24, 8.36], [11.56, 10.3, 7.45], [3.08, 1.65, 11.93], [1.1, 0.83, 8.63], [10.88, 7.56, 1.95], [13.93, 5.48, 1.71], [5.42, 12.98, 0.16], [13.72, 8.01, 13.78], [2.63, 5.84, 3.96], [6.45, 2.29, 12.56], [12.5, 4.2, 8.35], [6.51, 11.54, 9.67]], "Sb": [[13.98, 0.64, 12.79], [3.56, 12.28, 1.65], [3.0, 0.43, 7.1], [2.33, 10.55, 12.97], [13.33, 13.84, 7.54], [11.11, 12.98, 10.88], [7.05, 2.84, 6.04], [1.23, 5.81, 13.86], [8.58, 3.75, 1.64], [6.87, 11.21, 13.25], [0.79, 8.14, 3.33], [10.38, 4.53, 5.94], [1.03, 13.26, 4.07], [12.26, 9.44, 1.01], [8.0, 8.42, 3.94], [5.21, 0.47, 11.37], [6.79, 3.67, 10.52], [5.9, 6.64, 12.4], [2.76, 6.62, 7.05], [6.89, 12.48, 7.41], [10.71, 5.27, 9.64], [10.15, 11.86, 6.16], [3.82, 1.84, 0.14], [12.01, 3.73, 0.04], [13.1, 1.82, 5.53], [1.16, 4.02, 3.17], [6.03, 0.68, 2.96], [4.31, 9.23, 3.76], [4.3, 6.61, 2.33], [10.05, 9.18, 9.03], [0.59, 4.84, 9.21], [9.8, 14.1, 2.82]]}}, "density": {"method": "The volume that VASP's r²SCAN+rVV10 gave after the learned potential's quench.", "known_error": "It was about 4% under the measured density in 32 chalcogenide glasses and films.", "g_per_cm3": 4.27}, "thermal_conductivity": {"method": "Calculated by the harmonic theory of Allen and Feldman, in r²SCAN+rVV10 without spin, by our plane-wave PAW DFT code. That relaxed the cell's atoms again at its volume, to 0.003 eV/Å, and found its force constants by perturbation theory, at 300 eV and Γ. They were interpolated to 4×4×4 wavevectors, with the long-ranged forces of the Born charges. A mode's diffusivity sums its couplings to the others by the heat flux, and we gave that sum's delta function a Gaussian's standard deviation of 0.45 meV, which is four spacings of the lower half of the modes. The modes have Bose–Einstein statistics, and the structure is frozen at every temperature. Anharmonicity, the long free paths of sound waves, any electrons' heat and a film's interfaces are left out.", "known_error": "It usually reads low, and it failed its check on changes. For about 35 chalcogenide glasses and films at room temperature, it gave a median of about 0.75 of the measured value, and 0.6 to 1.15 for eight in ten. Most bulk selenides read about 0.7, as did Ge₂Sb₂Te₅, the best-measured film, while one laboratory's films and two Te-rich glasses mostly read high. It followed the changes among bulk Ge–Ga–Se glasses, but among like tellurides it did worse than assuming none. Other temperatures are unchecked, and many such glasses soften or crystallise below 600 K.", "cautions": ["Some of these results are doubtful; see the notes after them."], "at_300_k_w_per_m_k": 0.148, "along_x_y_and_z_at_300_k_w_per_m_k": [0.164, 0.141, 0.138], "by_temperature_w_per_m_k": {"100 K": 0.128, "150 K": 0.138, "200 K": 0.143, "250 K": 0.146, "300 K": 0.148, "400 K": 0.15, "500 K": 0.15, "600 K": 0.151}, "notes_on_the_results": {"cautions": ["In this cell, some interpolated modes away from Γ are imaginary, and are left out."]}}, "dielectric_response": {"method": "Perturbation theory in r²SCAN+rVV10 by our DFT code, on one shifted k-point, with the ions' part from the harmonic modes at Γ. One soft mode can dominate that part in a cell.", "known_error": "These weren't checked against measurements, and defect levels in a quenched cell's gap can inflate them. In 99 chalcogenide cells the electronic constant was a median 6% above that of a method in VASP, and the static one 9%.", "electronic_dielectric_constant": 9.74, "static_dielectric_constant": 18.6, "mean_born_charges_e": {"As": 0.07, "S": -1.98, "Sb": 2.42}}, "run_times": ["r²SCAN+rVV10 relaxation, perturbation theory with a field and Allen–Feldman sums in our DFT code (100 atoms): 776 s on 16 vCPUs (AMD EPYC)."]}